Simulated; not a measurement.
{"formula": "LiZnCl3", "space_group": "Cmc2_1", "property": "band gap", "method": {"name": "HSE06, without phonons or spin–orbit coupling, but for the values that name the coupling", "program": "dft"}, "structure": {"cell": {"a": 3.667, "b": 19.07, "c": 6.088}, "sites": [["Li", "4a", 0, 0.1768, 0], ["Zn", "4a", 0, 0.3881, 0.0497], ["Cl", "4a", 0, 0.0567, 0.6956], ["Cl", "4a", 0, 0.2826, 0.2286], ["Cl", "4a", 0, 0.3863, 0.6863]], "relaxed_in": "r²SCAN+rVV10", "starting_structure": "a calculated one from the Alexandria database"}, "values": {"band_gap_eV": 5.88, "gap_type": "direct", "valence_top_at": "Γ", "conduction_bottom_at": "Γ", "least_direct_gap_eV": 5.88, "band_gap_with_spin_orbit_eV": 5.86}, "ground_state": {"method": "r²SCAN+rVV10", "program": "dft", "energy_above_hull_meV_per_atom": 8, "band_gap_eV": 4.94, "magnetic_order": "none"}, "notes_on_the_results": {"notes": ["The gap with spin–orbit coupling is HSE06's, less the 0.02 eV that the coupling takes from the gap in r²SCAN on this structure."], "on_the_method": {"known_error": "In our tests on ten ionic halides to which it gave 4 to 6 eV, HSE06 was 1.1 to 2.6 eV narrower than the measured band gap."}}, "run_times": {"this_property": ["HSE06 single point with band energies (10 atoms, 36 k-points, bands at 3 k-points): 16 s on 16 vCPUs (AMD EPYC).", "r²SCAN single point, 2 runs (10 atoms): 7 s (40 k-points) and 14 s (240 k-points) on 4 vCPUs (Intel Xeon).", "r²SCAN single point with band energies, 2 runs (10 atoms, 40 k-points): 8 s (bands at 4 k-points) and 15 s (bands at 62 k-points) on 4 vCPUs (Intel Xeon).", "r²SCAN+SOC single point with band energies (10 atoms, 40 k-points, with a search for the band edges over many further k-points): 19 s on 16 vCPUs (AMD EPYC).", "Together these used 12 vCPU-minutes.", "Of these, the runs added for a study of the band edges with spin–orbit coupling (methods run: r²SCAN, r²SCAN+SOC) used 8.0 vCPU-minutes.", "A calculation may also rest on runs that weren't added for it."]}}